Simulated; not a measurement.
{"formula": "AlV4S8", "space_group": "F-43m", "property": "relaxed structure and ground state", "method": {"name": "LDA", "program": "dft", "in_general": "The crystal is relaxed with density functional theory in a plane-wave PAW code, using LDA, the local density approximation, with spin. DFT starts from a learned potential's guess (PET-MAD or PET-OMat) where that lies near the starting structure, and from the starting structure too where the guess goes far. A few collinear magnetic orders are tried wherever a moment survives, and the relaxation keeps the starting symmetry unless such an order lowers it. All this is at 0 K, for perfectly ordered crystals, without zero-point energy, spin–orbit coupling, a Hubbard U or long-range dispersion forces.", "caveats": ["Its PAW files were made for PBE, and in tests two programs' LDA formation energies typically differed by 0.01 eV per atom, and by 0.02 in oxides."]}, "values": {"volume_Å3_per_atom": 16.08, "density_g_per_cm3": 3.87, "formation_energy_eV_per_atom": -1.11, "band_gap_eV": 0.0, "magnetic_order": "none"}, "structure": {"cell": {"a": 9.421}, "sites": [["Al", "4a", 0, 0, 0], ["V", "16e", 0.396, 0.396, 0.396], ["S", "16e", 0.1369, 0.1369, 0.1369], ["S", "16e", 0.631, 0.631, 0.631]], "relaxed_in": "LDA", "starting_structure": "a calculated one from the Materials Project", "before_relaxation": {"space_group": "F-43m", "cell": {"a": 9.713}, "sites": [["Al", "4a", 0, 0, 0], ["V", "16e", 0.3944, 0.3944, 0.3944], ["S", "16e", 0.1354, 0.1354, 0.1354], ["S", "16e", 0.6293, 0.6293, 0.6293]]}}, "notes_on_the_results": {"notes": ["Relaxed AlV₄S₈: space group F-43m, 13 atoms in the primitive cell, 16.08 Å³ per atom, 3.87 g/cm³", "Neighbours: Al has 4 S at 2.23 Å [AlS₄ tetrahedron]. V has 6 S (3 at 2.24 and 3 at 2.48 Å) and 3 V at 2.77 Å [VS₆ octahedron, uneven bonds, angles 75 to 102°]. S1 has 1 Al at 2.23 Å and 3 V at 2.48 Å. S2 has 3 V at 2.24 Å. The shortest Al–V distance is 3.98 Å.", "Formation energy: −1.110 eV per atom, from fcc Al (space group Fm-3m), bcc V (space group Im-3m) and orthorhombic S₈ (space group Fddd).", "Magnetism: no moments. No lower state came from starting with parallel or opposed spins.", "Band gap (LDA): none, so it is a metal. The density of states at the Fermi level, averaged over about 0.1 eV, is 0.60 per eV per atom."]}, "run_times": {"this_calculation": ["LDA single point, 9 runs: from 7 s (13 atoms, 6×6×6 k-mesh, light settings) to 65 s (26 atoms, 108 k-points, spin-polarised, light settings) on 4 vCPUs, summing to 3.4 min.", "LDA single point (26 atoms, 108 k-points, spin-polarised, light settings): 10 s on 16 vCPUs (AMD EPYC).", "LDA relaxation (13 atoms, 6×6×6 k-mesh, 6 steps): 13 s on 4 vCPUs (AMD EPYC).", "LDA single point with band energies (13 atoms, 6×6×6 k-mesh, bands at 45 k-points): 13 s on 4 vCPUs (AMD EPYC).", "Together these used 18 vCPU-minutes."]}}